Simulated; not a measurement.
{"formula": "Sc2Co3Ge", "space_group": "P6_3/mmc", "property": "relaxed structure and formation energy", "method": {"name": "r²SCAN", "program": "dft", "known_error": "On magnetic metals in our tests, it missed measured formation enthalpies by 0.08 eV per atom and volumes by 2% on average. Its competing phases and elements may have used any of our builds. Put on one zero, their energies agreed within 0.13 meV per atom in nine of ten, but about one magnetic run in fifty ended in another state."}, "notes": ["A learned potential took the relaxation's first steps, and DFT finished it. No distortion of lower symmetry was looked for, except any that an order of spins or orbitals brings, so the crystal may be unstable against one.", "The hull is built from a list of measured and predicted phases of these elements, in the same method. Most of those were relaxed by a learned potential and then loosely by DFT, which in a few left the potential's cell as it was.", "In our tests the cohesive energies of 22 transition metals missed by 0.4 eV per atom on average, and a compound carries its elements' errors in proportion.", "The states at the Fermi level are averaged over about 0.1 eV.", "The formation energy is relative to hcp Sc (ferromagnetic in r²SCAN, unlike the real metal; the moments lower that metal by about 40 meV per Sc atom), ferromagnetic fcc Co (lower in r²SCAN than its usual form) and diamond Ge.", "Our list of phases has no other structure of this formula, so none was compared.", "r²SCAN puts the magnetic metals Cr, Fe and Co too low in energy beside many of their compounds, so one that has been made can seem unstable, most of all where that element is among its competing phases. In our tests, the formation energies of CoSb, Co₂P, Zr₂Co, HfCo₂, FeGe, FeSi and Cr₃Si lay about 0.1 to 0.2 eV per atom above measured ones, but those of Pt's alloys with Cr or Fe (CrPt₃, FePt, FePt₃ and Fe₃Pt) lay about as far below.", "r²SCAN can give a metal moments that are too large, or that the real one lacks, and can choose the wrong order."], "values": {"formation_energy_eV_per_atom": -0.465, "energy_above_hull_meV_per_atom": 15, "cohesive_energy_eV_per_atom": 4.82, "band_gap_eV": 0.0, "states_at_fermi_level_per_eV_per_atom": 0.51, "unenhanced_sommerfeld_coefficient_mJ_per_K2_per_mol_of_atoms": 1.2, "density_g_per_cm3": 6.51, "volume_Å3_per_atom": 14.43, "magnetic_order": "ferromagnetic", "kind_of_order_is_decided_in_this_method": true, "net_moment_μB_per_formula_unit": 3.56, "dimensions_of_bonding": 3, "is_polar": false, "nearest_neighbours_Å": {"Co–Co": 2.36, "Co–Ge": 2.53, "Sc–Co": 2.88}, "neighbours": {"Sc": "9 Co (6 at 2.88 and 3 at 2.94 Å), 3 Ge at 2.91 Å and 4 Sc (1 at 2.96 and 3 at 3.07 Å)", "Co": "4 Co (2 at 2.36 and 2 at 2.58 Å), 2 Ge at 2.53 Å and 6 Sc (4 at 2.88 and 2 at 2.94 Å) [icosahedron]", "Ge": "6 Co at 2.53 Å and 6 Sc at 2.91 Å [icosahedron]"}, "lowest_mixture_of_other_formulas": [{"formula": "ScCo2", "space_group": "Fd-3m", "share_of_atoms": 0.5, "formation_energy_eV_per_atom": -0.275, "structure_is_from": "the Materials Project"}, {"formula": "ScCoGe", "space_group": "Pnma", "share_of_atoms": 0.5, "formation_energy_eV_per_atom": -0.686, "structure_is_from": "the Materials Project"}], "energy_above_that_mixture_meV_per_atom": 15}, "structure": {"cell": {"a": 4.947, "c": 8.168}, "sites": [["Sc", "4f", "1/3", "2/3", 0.069], ["Co", "6h", 0.826, 0.652, 0.25], ["Ge", "2a", 0, 0, 0]], "relaxed_in": "r²SCAN", "before_relaxation": {"source": "a calculated one from the Alexandria database", "space_group": "P6_3/mmc", "cell": {"a": 5.043, "c": 7.649}, "sites": [["Sc", "4f", "1/3", "2/3", 0.0629], ["Co", "6h", 0.8258, 0.6516, 0.25], ["Ge", "2a", 0, 0, 0]]}}, "notes_on_the_results": {"notes": ["The relaxed crystal is itself among the listed phases, one built by analogy with a form of Sc₂Co₃Si."]}, "run_times": {"relaxation_and_ground_state": ["The learned potential PET-OMat, first guess at the structure, which DFT may not use (12 atoms): 18 s on 4 vCPUs (AMD EPYC).", "r²SCAN single point, 8 runs (12 atoms): from 15 s (75 k-points, spin-polarised) to 74 s (245 k-points, spin-polarised, light settings) on 4 vCPUs (Intel Xeon), summing to 4.2 min.", "r²SCAN single point, 9 runs (spin-polarised): from 10 s (24 atoms, 120 k-points, light settings) to 42 s (24 atoms, 300 k-points) on 16 vCPUs, summing to 2.8 min.", "r²SCAN relaxation, 3 runs (12 atoms, 320 k-points, spin-polarised): from 6 s (2 steps) to 43 s (5 steps) on 16 vCPUs, summing to 81 s.", "r²SCAN single point (12 atoms, 245 k-points, spin-polarised, light settings): 59 s on 4 vCPUs (Intel Xeon).", "r²SCAN single point with band energies (12 atoms, 600 k-points, bands at 125 k-points, spin-polarised): 50 s on 16 vCPUs (Intel Xeon).", "Together these used 1.7 vCPU-hours."]}}